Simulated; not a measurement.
{"formula": "GdVF6", "space_group": "Fm-3m", "property": "relaxed structure and formation energy", "method": {"name": "r²SCAN+U (U = 1 eV on V)", "program": "dft", "known_error": "On oxides and halides with a U in our tests, it missed measured formation enthalpies by 0.03 eV per atom and volumes by 1% on average. Its competing phases and elements may have used any of our builds. Put on one zero, their energies agreed within 0.13 meV per atom in nine of ten, but about one magnetic run in fifty ended in another state."}, "notes": ["A learned potential took the relaxation's first steps, and DFT finished it. No distortion of lower symmetry was looked for, except any that an order of spins or orbitals brings, so the crystal may be unstable against one.", "The hull is built from a list of measured and predicted phases of these elements, in the same method. Most of those were relaxed by a learned potential and then loosely by DFT, which in a few left the potential's cell as it was.", "The energies of the metals with a U, and of O₂, F₂ and Cl₂, each have a shift that is fitted to measured formation enthalpies.", "In our tests on fluorides of Cr and Co, the method favoured the metal's higher valence by about 0.2 eV per metal atom, which bears on the energy above the hull.", "The formation energy is relative to ferromagnetic hcp Gd, V's fitted energy and F₂'s fitted energy.", "Our list of phases has no other structure of this formula, so none was compared.", "In our tests on five chlorides and bromides, the gap in r²SCAN with a U was up to 1.5 eV too narrow. We have tested no fluoride, whose gap may be several eV too narrow.", "r²SCAN+U can choose the wrong magnetic order, or give one to a crystal that really has none."], "caution": "Some of these results are doubtful; see the notes after them.", "values": {"formation_energy_eV_per_atom": -3.739, "energy_above_hull_meV_per_atom": 71, "band_gap_eV": 1.74, "gap_is_direct": false, "least_direct_gap_eV": 1.89, "density_g_per_cm3": 3.72, "volume_Å3_per_atom": 17.97, "magnetic_order": "ferrimagnetic", "kind_of_order_is_decided_in_this_method": false, "net_moment_μB_per_formula_unit": 5.0, "dimensions_of_bonding": 3, "is_polar": false, "nearest_neighbours_Å": {"V–F": 1.94, "Gd–F": 2.22}, "neighbours": {"Gd": "6 F at 2.22 Å [GdF₆ octahedron]", "V": "6 F at 1.94 Å [VF₆ octahedron]", "F": "1 V at 1.94 Å and 1 Gd at 2.22 Å"}, "lowest_mixture_of_other_formulas": [{"formula": "GdF3", "space_group": "Pnma", "share_of_atoms": 0.5, "formation_energy_eV_per_atom": -4.427, "structure_is_by_analogy": true}, {"formula": "VF3", "space_group": "R-3c", "share_of_atoms": 0.5, "formation_energy_eV_per_atom": -3.192}], "energy_above_that_mixture_meV_per_atom": 71}, "structure": {"cell": {"a": 8.316}, "sites": [["Gd", "4a", 0, 0, 0], ["V", "4b", 0.5, 0.5, 0.5], ["F", "24e", 0.2667, 0, 0]], "relaxed_in": "r²SCAN+U (U = 1 eV on V)", "before_relaxation": {"source": "a calculated one from the Open Quantum Materials Database", "space_group": "Fm-3m", "cell": {"a": 8.145}, "sites": [["Gd", "4a", 0, 0, 0], ["V", "4b", 0.5, 0.5, 0.5], ["F", "24e", 0.2657, 0, 0]]}}, "notes_on_the_results": {"notes": ["Through its 6 F, Gd shares corners with 6 V. Through its 6 F, V shares corners with 6 Gd.", "The relaxed crystal is itself among the listed phases, one from OQMD.", "The magnetic order is undecided, since the lowest states are too close to rank with confidence.", "The gap depends on the order: in r²SCAN+U and on the same k-points, another state, with opposed spins and no net moment, has a gap that is 0.09 eV wider.", "Occupations of the d shells' natural orbitals, out of 1 for each spin, with U = 1 eV on V: V, majority 0.99 × 2, 0.19 × 2, 0.10 and minority 0.17 × 2, 0.08, 0.07 × 2.", "The electrons with a U may settle in several states, and this is the lowest that a search found in this cell. The orbitals with a U have less symmetry than the starting structure, and the atoms were free to follow.", "The band gap is indirect, from X to Γ. Both edges of the gap belong to the minority spin. The least direct gap within one spin lies at X."]}, "run_times": {"relaxation_and_ground_state": ["The learned potential PET-OMat, first guess at the structure, which DFT may not use (8 atoms): 6 s on 4 vCPUs (AMD EPYC).", "r²SCAN+U single point (8 atoms, 4×4×4 k-mesh, spin-polarised): 10 s on 4 vCPUs (Intel Xeon).", "r²SCAN+U search for the lowest filling of the orbitals, 3 runs (8 atoms, 16 k-points, spin-polarised, light settings): 5 to 48 s each on 4 vCPUs (Intel Xeon), summing to 73 s.", "r²SCAN+U single point, 14 runs (spin-polarised): from 5 s (8 atoms, 50 k-points, light settings) to 27 s (32 atoms, 16 k-points, light settings) on 4 vCPUs (Intel Xeon), summing to 2.5 min.", "r²SCAN+U relaxation, 3 runs (8 atoms, 4×4×4 k-mesh, spin-polarised): from 7 s (2 steps) to 16 s (6 steps) on 4 vCPUs (Intel Xeon), summing to 37 s.", "r²SCAN+U relaxation, 4 runs (spin-polarised): from 7 s (8 atoms, 7×7×7 k-mesh, 2 steps) to 20 s (16 atoms, 160 k-points, 2 steps) on 16 vCPUs (Intel Xeon), summing to 48 s.", "r²SCAN+U single point with band energies (8 atoms, 320 k-points, bands at 60 k-points, spin-polarised): 9 s on 16 vCPUs (Intel Xeon).", "r²SCAN+U single point with band energies (8 atoms, 320 k-points, bands at 30 k-points, spin-polarised): 20 s on 4 vCPUs (Intel Xeon).", "Together these used 35 vCPU-minutes."]}}